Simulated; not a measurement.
{"film": "amorphous In–Ga–Zn oxide (In:Ga:Zn = 1:2:1)", "defect": "one H in an oxygen vacancy", "method": "Plane-wave PAW DFT in VASP 6.6.1, with the potentials In_d, Ga_d_GW, Zn, O and H, at 450 eV, in a periodic amorphous cell of about 72 metal atoms, made self-consistent at the one k-point (¼, ¼, ¼). Each run begins with a rough one in PBEsol, which in a charged cell gives a BRMIX warning, as it starts from neutral atoms. Every run is a single point at a structure that r²SCAN relaxed in our DFT code, in a cell that a learned potential had quenched. A defect's structure is a minimum from a search about one site. It needn't be the lowest there, nor its charge the stable one. The cell has one defect for about 100 O, and a uniform background cancels any charge. Its O are matched to the perfect film's by the least movement, which also names any vacant site, and a distance from the defect is from the nearest of that site and its H. r²SCAN and LAK are meta-GGAs, and HSE06 is a screened hybrid. A shift is a core electron's binding energy, as XPS sees it, less its element's mean in the perfect cell. An initial-state shift has no hole, and is that of the depth of r²SCAN's 1s level, for the metals too. A shift with the hole comes from the cost in total energy of taking an electron from one atom's O 1s, In 3d, Ga 2p or Zn 2p shell and out of the cell, while the valence electrons relax, without spin, and the atoms and the other core electrons are held. That cost less the 1s level's depth is set against its mean over eight O, or two atoms of that metal, drawn at random from the perfect cell, and the difference is added to the initial-state shift. A defect's cell is aligned with the perfect one on the levels of the half of the atoms that lie furthest from the defect. The atoms described are any hydroxyl's O, the nearest metal to any H on metal and, where electrons are trapped, the nearby metal or pair of metals whose spheres gain most s electrons in r²SCAN. Beside an H, those must also match the metals that hold the electrons in our DFT code. If that leaves no O or no metal, the most changed one is added, which is that within 4 Å whose 1s level the defect moves most, up or down. In, Ga and Zn count as bonded to O within 2.65, 2.35 and 2.5 Å, and to H within 2.45, 2.2 and 2.25, and H to O within 1.3.", "film's_making": "The film is modelled by 8 cubic, periodic and stoichiometric cells of 171 atoms, with no surface and no hydrogen of their own. A learned potential cooled each from a melt, at 10 K/ps from 1,900 to 700 K, at no pressure. r²SCAN relaxed the cells to zero pressure, though a cube keeps a shear stress of about 1 GPa, and aged them: it put a vacancy (neutral, and +2) or a proton at each O, or a hydride beside each metal atom, relaxed, undid that and relaxed again, and kept any form that was over 0.04 eV lower with no O–O or metal–metal bond. A wider search can still find lower ones. A sputtered or ALD film isn't made so, and its structure may differ.", "known_errors": "An initial-state shift can have the wrong sign beside a defect: in our first 450 or so defects, r²SCAN's hole added 0.4 to 1.0 eV at a hydroxyl, and took 0.3 to 1.0 eV from a metal with trapped electrons, 0.2 ± 0.1 from a hydride's metal and 0.1 ± 0.2 from an O beside a vacancy. Beside a charged defect that was alone, with no free carriers, the shifts would be roughly 0.2 eV higher for each positive charge and lower for each negative one, which can be 100% of them, and that isn't added. The few drawn atoms leave the zero of the shifts with a hole unsure by about 0.04 eV, or 8% of a shift of 0.5 eV. In five defects' cells, a cutoff of 600 eV or four k-points moved r²SCAN's shifts by at most 0.01 eV, or 2% of their mean size. Between gases, such shifts were within about 5% of those of PySCF with all electrons, though each metal had only two or three gases. No larger cell was tried, and no second code has repeated a film.", "lab_check": "Against hydroxyls' measured O 1s shifts in eight crystalline hydroxides and oxyhydroxides, r²SCAN's were 14% (0.16 eV) off on average, mostly too small, which passes our bar of 25%. LAK's and HSE06's were 12% off. In amorphous InGaZnO₄, ZnGa₂O₄ and ZnAl₂O₄, seven separations of O 1s from a metal's line, less the same in that metal's own oxide, were 92% (0.23 eV) off in r²SCAN, which misses that bar, though the sources themselves scatter by 0.1 to 0.3 eV. The shifts of metal–metal bonds in GaSe and InSe had the right sign and were 33% too small, but are too few for a test. No shift at a vacancy or a hydride was checked.", "series": "XPS shifts: single H atoms in oxygen vacancies in amorphous In–Ga–Zn oxide (In:Ga:Zn = 1:2:1)", "cell": {"name": "cell 4, site 90", "atoms_with_no_defect": "In18 Ga36 Zn18 O99", "side_Å": 12.97, "film's_density_g/cm³": 5.66}, "charge": "−1", "hydrogen_is": "H on metal", "metals_about_the_vacant_site_in_the_perfect_film": "GaZn3", "atoms_within_4_Å_of_the_defect_or_described_below,_by_their_numbers_in_this_cell,_xyz_in_Å": "the vacant site: -0.44 -0.44 0.17; H 170: 0.00 0.00 0.00; Zn 67: 0.58 -0.32 1.56; Zn 61: -1.31 1.08 -0.25; Zn 59: -0.03 -2.32 -1.12; O 92: -1.68 -2.48 -0.33; O 74: -2.61 0.30 1.22; Ga 44: -2.99 -1.50 0.59; O 73: 0.44 -2.15 2.31; O 121: 2.45 -0.84 1.33; O 156: -0.19 1.00 2.73; O 144: -1.94 0.71 -2.06; O 72: -1.47 2.90 0.31; In 9: -0.35 0.27 -3.32; O 118: 0.93 -3.60 0.24; O 132: 1.17 -2.18 -2.45; O 88: 1.53 3.11 -0.44; In 3: -0.91 -3.65 1.53; O 142: -2.57 -2.47 2.14; O 166: -3.91 -0.68 -0.84; Ga 23: 2.22 -2.71 1.37; In 6: -2.12 0.72 3.30; In 5: 2.26 -0.52 -3.13; O 107: -1.71 -1.63 -3.32; O 99: 0.20 2.53 -3.03", "about_this_form": ["A wider search in r²SCAN has since found a lower form at this site and charge.", "Its H is bonded as at charge +1, and metals nearby trap the two further electrons. Except in Ga-rich films with no In, such forms nearly always lie over their site's form at +1 in HSE06, even with the Fermi level at the conduction edge."], "atoms": [{"line": "O 1s of atom 92", "is": "the most changed O within 4 Å", "neighbours_(and_how_many_O_each_metal_has)": "Zn at 1.83 Å (3 O), Ga at 1.88 Å (5 O), Zn at 2.15 Å (5 O), In at 2.33 Å (6 O)", "from_the_defect_Å": 2.44, "in_the_perfect_film": "Ga at 1.92 Å (5 O), Zn at 1.92 Å (4 O), Zn at 1.95 Å (4 O), In at 2.41 Å (6 O)", "moved_from_there_Å": 0.34, "initial-state_shift_in_r²SCAN_eV": 0.02, "of_which_the_change_from_the_perfect_film_eV": 0.89, "shift_with_the_hole_eV": {"r²SCAN": 0.01, "LAK": -0.01, "HSE06": -0.02}}, {"line": "Zn 2p of atom 67", "is": "the nearest metal to an H on metal", "neighbours": "O at 1.92, 1.96 and 1.99 Å; H at 1.69 Å; nearest metal Ga at 2.91 Å", "from_the_defect_Å": 1.69, "in_the_perfect_film": "O at 1.91, 1.94, 1.97 and 1.99 Å; nearest metal Ga at 2.85 Å", "moved_from_there_Å": 0.24, "initial-state_shift_in_r²SCAN_eV": 0.6, "of_which_the_change_from_the_perfect_film_eV": 0.84, "shift_with_the_hole_eV": {"r²SCAN": 0.27, "LAK": 0.25, "HSE06": 0.27}}, {"line": "In 3d of atom 5", "is": "a metal with a share of the trapped electrons", "neighbours": "O at 2.09, 2.10, 2.17 and 2.62 Å; nearest metal In at 2.73 Å", "from_the_defect_Å": 3.89, "in_the_perfect_film": "O at 2.05, 2.11, 2.11, 2.18 and 2.29 Å; nearest metal In at 3.27 Å", "moved_from_there_Å": 1.16, "s_electrons_gained_in_r²SCAN": 0.16, "initial-state_shift_in_r²SCAN_eV": 0.11, "of_which_the_change_from_the_perfect_film_eV": 0.0, "shift_with_the_hole_eV": {"r²SCAN": -0.43, "LAK": -0.5, "HSE06": -0.49}}, {"line": "In 3d of atom 9", "is": "a metal with a share of the trapped electrons", "neighbours": "O at 2.08, 2.17, 2.34 and 2.34 Å; nearest metal In at 2.73 Å", "from_the_defect_Å": 3.35, "in_the_perfect_film": "O at 2.06, 2.09, 2.13, 2.22, 2.32 and 2.61 Å; nearest metal Ga at 3.08 Å", "moved_from_there_Å": 0.25, "s_electrons_gained_in_r²SCAN": 0.14, "initial-state_shift_in_r²SCAN_eV": 0.09, "of_which_the_change_from_the_perfect_film_eV": 0.21, "shift_with_the_hole_eV": {"r²SCAN": -0.49, "LAK": -0.53, "HSE06": -0.57}}], "other_atoms_within_4_Å": {"columns": "the atom (and its neighbours), its distance from the defect in Å, its initial-state shift in r²SCAN, and the change in that from the perfect film, in eV", "rows": ["Zn 61 (3 O and 1 H, was 4 O) 1.71 0.40 0.62", "Zn 59 (3 O, was 4 O) 2.32 0.77 0.79", "O 74 (InGa2Zn) 2.51 0.26 0.65", "Ga 44 (5 O) 2.79 -0.01 0.55", "O 73 (In2GaZn) 2.88 -0.28 0.00", "O 121 (Ga2Zn) 2.91 -0.11 -0.10", "O 156 (InGaZn) 2.92 0.17 0.04", "O 144 (InZn2) 2.92 -0.37 0.36", "O 72 (GaZn2) 3.26 -0.66 -0.02", "O 118 (InGa2Zn) 3.45 -0.17 -0.29", "O 132 (InZn2, was In2Zn) 3.48 -0.79 -0.75", "O 88 (Ga2Zn) 3.49 0.27 -0.10", "In 3 (6 O) 3.52 -0.67 -0.15", "O 142 (InGa2) 3.54 -0.76 0.09", "O 166 (InGa2) 3.62 -0.39 -0.10", "Ga 23 (5 O) 3.70 -0.44 -0.15", "In 6 (5 O) 3.74 0.05 0.25", "O 107 (InGa2) 3.90 -0.10 0.10", "O 99 (InGa2) 3.95 -0.11 -0.22"]}, "initial-state_shifts_in_r²SCAN_of_the_cell's_98_O": {"mean_change_from_the_perfect_film_of_the_14_within_4_Å_eV": 0.04, "greatest_eV": {"here": 0.69, "at_the_same_sites_in_the_perfect_film": 0.71}, "number_over_+0.8_eV": {"here": 0, "at_the_same_sites_in_the_perfect_film": 0}}, "rough_addition_to_the_shifts_beside_the_defect_if_it_were_alone,_with_no_background_or_free_carriers,_as_a_point_charge_in_the_film's_calculated_static_permittivity_eV": -0.21, "mean_seconds_for_one_hole_on_16_vCPUs,_with_the_last_two_starting_from_r²SCAN's_orbitals": {"the start in PBEsol": 244, "r²SCAN": 400, "LAK": 581, "HSE06": 2932}, "run_times": ["r²SCAN ground state, with core levels and field gradients, in VASP, 2 runs (171 atoms): 652 to 1,137 s each on 16 vCPUs (AMD EPYC).", "single points with a core hole in r²SCAN, then LAK, then HSE06, in VASP, 4 runs (171 atoms): 3,240 to 5,291 s each on 16 vCPUs (AMD EPYC, Intel Xeon).", "LAK ground state, with core levels and field gradients, in VASP (171 atoms): 512 s on 16 vCPUs (Intel Xeon).", "HSE06 ground state, with core levels and field gradients, in VASP (171 atoms): 3,186 s on 16 vCPUs (Intel Xeon)."]}